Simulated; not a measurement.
{"formula": "Mg3CdTe4", "space_group": "P-43m", "property": "a dopant's or impurity's charge states, levels and formation energy", "of": {"defect": "interstitial C"}, "series": ["Guests between the atoms in Mg3CdTe4 (P-43m)", "C between the atoms in different crystals"], "results": {"r²SCAN+rVV10": {"method": {"name": "r²SCAN+rVV10 supercell at one k-point, searched from several starting structures in PBEsol, corrected for its size, and set against HSE06's band edges, with the energies of the states that are stable or nearly so from a larger supercell of 96 atoms", "program": "VASP 6.6.1 for the supercells and the alignment of the band edges, and our DFT code for the host's permittivities, gap in HSE06 and competing phases, with our own scripts for the search, the relaxations and the size correction", "known_error": "As it's run here, against 10 measured levels of interstitials (all in Si or Ge), this method was 0.08 eV off on average, or 7% of the gap (18% at worst), where guessing mid-gap is 27% off. Any that it didn't find in the gap (2) count as at its edge. That passed our mark. The tests of the method as it's run here weren't blind: the calculation, and our rules for which values count, were refined after results on those cases had been seen, though nothing was fitted to them. Formation energies were checked only for 8 interstitial 3d metals in Si, and were 0.43 eV (16%) from measured ones on average, and mostly too low.", "formation_energies": "They are VASP's, all raised by 0.04 eV, which is our DFT code's difference from it on single points at a charge of 0, each with its own elements. That is because VASP's PAW files here are lighter."}, "values": {"host_band_gap_in_HSE06_eV": 2.75, "stable_charges": [3, 2, 1, 0, -1, -2], "transition_levels": [{"charges": "+3/+2", "above_valence_band_eV": 0.03, "below_conduction_band_eV": 2.72}, {"charges": "+2/+1", "above_valence_band_eV": 0.27, "below_conduction_band_eV": 2.49}, {"charges": "+1/0", "above_valence_band_eV": 0.79, "below_conduction_band_eV": 1.96}, {"charges": "0/-1", "above_valence_band_eV": 1.98, "below_conduction_band_eV": 0.77}, {"charges": "-1/-2", "above_valence_band_eV": 2.54, "below_conduction_band_eV": 0.21}], "formation_energy_with_fermi_level_at_valence_band_top_eV": {"+4": 4.44, "+3": 4.07, "+2": 4.1, "+1": 4.37, "0": 5.16, "-1": 7.14, "-2": 9.68}, "formation_energy_with_fermi_level_in_mid_gap_eV": 5.16, "growth_for_these_energies": {"favours_the_defect": "most", "chemical_potentials_from_elements_at_0_K_eV": {"C": 0.0}, "in_equilibrium_with": ["elemental C"]}, "unpaired_electrons": {"+3": 1, "+2": 0, "+1": 1, "0": 2, "-1": 1, "-2": 0}, "capture_of_a_carrier": {"charge_before": 1, "captures": "electron", "zero_phonon_line_eV": 1.96, "relaxation_energy_eV": 1.86, "mean_phonon_energy_meV": null, "huang_rhys_factor": null, "classical_barrier_to_nonradiative_capture_eV": null, "emission_peak_if_radiative_eV": null, "emission_width_at_300_K_eV": null}}, "bader_charges": {"method": "Bader's partition of r²SCAN+rVV10's density in our DFT code, on VASP's structures and spins, in units of e. They are usually much smaller than formal charges.", "by_the_cell's_charge": {"+3": {"guest": -0.92, "nearest_neighbours": [{"element": "Te", "count": 3, "mean_charge": -0.52, "in_the_perfect_crystal": -1.36}]}, "+2": {"guest": -1.03, "nearest_neighbours": [{"element": "Mg", "count": 1, "mean_charge": 1.61, "in_the_perfect_crystal": 1.6}, {"element": "Te", "count": 2, "mean_charge": -0.26, "in_the_perfect_crystal": -1.36}]}, "+1": {"guest": -1.12, "nearest_neighbours": [{"element": "Mg", "count": 1, "mean_charge": 1.61, "in_the_perfect_crystal": 1.6}, {"element": "Te", "count": 2, "mean_charge": -0.46, "in_the_perfect_crystal": -1.36}]}, "0": {"guest": -1.34, "nearest_neighbours": [{"element": "Mg", "count": 2, "mean_charge": 1.63, "in_the_perfect_crystal": 1.6}, {"element": "Te", "count": 1, "mean_charge": -0.2, "in_the_perfect_crystal": -1.36}]}, "−1": {"guest": -1.67, "nearest_neighbours": [{"element": "Mg", "count": 3, "mean_charge": 1.63, "in_the_perfect_crystal": 1.6}, {"element": "Te", "count": 1, "mean_charge": -0.61, "in_the_perfect_crystal": -1.36}]}, "−2": {"guest": -1.69, "nearest_neighbours": [{"element": "Mg", "count": 2, "mean_charge": 1.62, "in_the_perfect_crystal": 1.6}, {"element": "Cd", "count": 1, "mean_charge": 0.62, "in_the_perfect_crystal": 0.62}, {"element": "Te", "count": 1, "mean_charge": -0.85, "in_the_perfect_crystal": -1.36}]}}}, "second_code": {"method": "Our DFT code repeated the stable states in r²SCAN+rVV10 as single points on VASP's structures and spins, with its own PAW files and its own energies of the elements. It then searched each for a lower electronic state, with the spin free and the atoms held. The structures, the band edges, any change in a larger supercell and any hydrogen-like estimate are taken from the first calculation, so those aren't checked.", "levels_above_valence_band": {"(+3/+2)": {"VASP_eV": 0.03, "dft_eV": 0.06, "difference_as_percent_of_the_gap": 0.9}, "(+2/+1)": {"VASP_eV": 0.27, "dft_eV": 0.29, "difference_as_percent_of_the_gap": 0.8}, "(+1/0)": {"VASP_eV": 0.79, "dft_eV": 0.8, "difference_as_percent_of_the_gap": 0.1}, "(0/−1)": {"VASP_eV": 1.98, "dft_eV": 1.99, "difference_as_percent_of_the_gap": 0.2}, "(−1/−2)": {"VASP_eV": 2.54, "dft_eV": 2.5, "difference_as_percent_of_the_gap": -1.5}}, "formation_energy_from_the_elements_in_mid_gap": {"VASP_eV": 5.12, "dft_eV": 5.16, "difference_as_percent": 0.7}, "search_by_charge": {"+3": "It found no state more than 0.05 eV lower.", "+2": "It found no state more than 0.05 eV lower.", "+1": "It found no state more than 0.05 eV lower.", "0": "It found no state more than 0.05 eV lower.", "−1": "It found no state more than 0.05 eV lower.", "−2": "It found no state more than 0.05 eV lower."}}, "g0w0": {"method": "Our DFT code ran G₀W₀ from r²SCAN, without spin–orbit coupling, on the host's own cell, with a k-mesh of 3×3×3, and on the defect's closed shells, with the supercell's 48 sites and one k-point. A closed shell's quasiparticle gives the level with the atoms held, and our own code corrects that for the cell's size, taking its charge as a point. VASP's energy of the relaxation that follows is added where an electron leaves, and subtracted where one arrives. A level that takes several electrons at once is the mean of its steps. These levels weren't converged in the cell's size or checked against measurements, and a d or f level can depend strongly on the functional from which G₀W₀ starts.", "host's_gap_eV": 3.29, "levels": {"(+3/+2)": {"r²SCAN+rVV10's_level_as_percent_of_HSE06's_gap": 1, "no_value_in_G₀W₀": "Some of the charge went to a band."}, "(+2/+1)": {"r²SCAN+rVV10's_level_as_percent_of_HSE06's_gap": 10, "G₀W₀'s_level_above_its_valence_band_eV": 0.66, "as_percent_of_its_gap": 20, "steps": [{"from_charge": 2, "to_charge": 1, "G₀W₀'s_level_with_the_atoms_held_eV": 0.96, "r²SCAN+rVV10's_relaxation_energy_eV": 0.31, "change_in_a_larger_supercell_eV": 0.01}]}, "(−1/−2)": {"r²SCAN+rVV10's_level_as_percent_of_HSE06's_gap": 92, "G₀W₀'s_level_above_its_valence_band_eV": 2.89, "as_percent_of_its_gap": 88, "steps": [{"from_charge": -2, "to_charge": -1, "G₀W₀'s_level_with_the_atoms_held_eV": 2.25, "r²SCAN+rVV10's_relaxation_energy_eV": 0.78, "change_in_a_larger_supercell_eV": -0.14}]}}}}, "HSE06": {"method": {"name": "HSE06 supercell at one k-point, with the atoms relaxed from where r²SCAN+rVV10 left them after a search in PBEsol, and corrected for its size, with r²SCAN+rVV10's changes of energy in a larger supercell of 96 atoms", "program": "Our DFT code, after the semilocal runs in VASP 6.6.1, with our own scripts for the search, the relaxations and the size correction", "known_error": "As it's run here, against 9 measured levels of interstitials (all in Si or Ge), this method was 0.13 eV off on average, or 12% of the gap (28% at worst), where guessing mid-gap is 26% off. Any that it didn't find in the gap (2) count as at its edge. That missed our pass mark, since it lacked over a fifth of the levels. It gave no value for 1 more. The tests of the method as it's run here weren't blind: the calculation, and our rules for which values count, were refined after results on those cases had been seen, though nothing was fitted to them."}, "values": {"host_band_gap_eV": 2.75, "stable_charges": [3, 2, 1, 0, -1, -2], "transition_levels": [{"charges": "+3/+2", "above_valence_band_eV": 0.23, "below_conduction_band_eV": 2.52}, {"charges": "+2/+1", "above_valence_band_eV": 0.23, "below_conduction_band_eV": 2.52}, {"charges": "+1/0", "above_valence_band_eV": 0.93, "below_conduction_band_eV": 1.82}, {"charges": "0/-1", "above_valence_band_eV": 1.97, "below_conduction_band_eV": 0.78}, {"charges": "-1/-2", "above_valence_band_eV": 2.44, "below_conduction_band_eV": 0.31}], "capture_of_a_carrier": {"charge_before": 1, "captures": "electron", "zero_phonon_line_eV": 1.82, "relaxation_energy_eV": 1.78, "mean_phonon_energy_meV": null, "huang_rhys_factor": null, "classical_barrier_to_nonradiative_capture_eV": null, "emission_peak_if_radiative_eV": null, "emission_width_at_300_K_eV": null}}}, "DD-RSH-CAM": {"method": {"name": "DD-RSH-CAM supercell at one k-point, with the atoms relaxed from where r²SCAN+rVV10 left them after a search in PBEsol, and corrected for its size, with r²SCAN+rVV10's changes of energy in a larger supercell of 96 atoms", "program": "Our DFT code, after the semilocal runs in VASP 6.6.1, with our own scripts for the search, the relaxations and the size correction", "known_error": "As it's run here, against 9 measured levels of interstitials (all in Si or Ge), this method was 0.23 eV off on average, or 20% of the gap (54% at worst), and mostly too high, where guessing mid-gap is 26% off. Any that it didn't find in the gap (2) count as at its edge. That missed our pass mark, since it lacked over a fifth of the levels. It gave no value for 1 more. The tests of the method as it's run here weren't blind: the calculation, and our rules for which values count, were refined after results on those cases had been seen, though nothing was fitted to them."}, "values": {"host_band_gap_eV": 3.36, "stable_charges": [3, 1, 0, -1, -2], "further_charges_may_be_stable": true, "transition_levels": [{"charges": "+3/+1", "above_valence_band_eV": 0.47, "below_conduction_band_eV": 2.89}, {"charges": "+1/0", "above_valence_band_eV": 1.24, "below_conduction_band_eV": 2.12}, {"charges": "0/-1", "above_valence_band_eV": 2.32, "below_conduction_band_eV": 1.03}, {"charges": "-1/-2", "above_valence_band_eV": 2.92, "below_conduction_band_eV": 0.44}], "capture_of_a_carrier": {"charge_before": 1, "captures": "electron", "zero_phonon_line_eV": 2.12, "relaxation_energy_eV": 1.8, "mean_phonon_energy_meV": null, "huang_rhys_factor": null, "classical_barrier_to_nonradiative_capture_eV": null, "emission_peak_if_radiative_eV": null, "emission_width_at_300_K_eV": null}}}}, "agreement": "The functionals r²SCAN+rVV10, HSE06 and DD-RSH-CAM agree that this defect can turn positive (a donor level) or negative (an acceptor level), but not on its charges: in r²SCAN+rVV10 and HSE06 it is stable at a charge of +3, +2, +1, 0, −1 and −2; in DD-RSH-CAM at +3, +1, 0, −1 and −2. A level counts here however deep it is, and needn't dope the crystal. Further charges may be stable in DD-RSH-CAM. Of the levels that can be compared, (+1/0) differs most: r²SCAN+rVV10, HSE06 and DD-RSH-CAM put it 29%, 34% and 37% of the way up their gaps, and differ by 8% of the gap. These results aren't independent: the hybrids start from r²SCAN+rVV10's structures and spins, or from each other's, and try no other charge, and r²SCAN+rVV10 takes HSE06's band edges.", "formation_energy_from_the_elements_in_mid_gap": {"about": "The guest comes from its element at 0 K, and any atom that it replaces returns to its own, so no compound limits their chemical potentials. The Fermi level is in the middle of HSE06's gap, and each method has its own lowest charge there. The elements have r²SCAN's structures and magnetic orders in each method, but for weak moments and moves worth under 0.05 eV, and any change that r²SCAN found in a larger supercell is added in each. Unless it's noted otherwise, the r²SCAN and rev-vdW-DF2 values are VASP's, shifted by our DFT code's difference from it on single points in r²SCAN. The HSE06 value comes from the same code and supercells as its levels, with no dispersion forces. The rev-vdW-DF2 value comes from single points in VASP on r²SCAN's structures and spins, at each charge within 0.5 eV of the lowest in r²SCAN. HSE06's and rev-vdW-DF2's formation energies haven't been checked against measurements.", "r²SCAN+rVV10": {"program": "VASP, shifted towards our DFT code", "charge": 0, "energy_eV": 5.16}, "HSE06": {"program": "our DFT code", "charge": 0, "energy_eV": 5.42, "by_charge_with_fermi_level_at_valence_band_top_eV": {"+3": 4.03, "+2": 4.26, "+1": 4.49, "0": 5.42, "−1": 7.39, "−2": 9.83}}, "rev-vdW-DF2": {"program": "VASP, shifted towards our DFT code", "charge": 0, "energy_eV": 5.17}, "agreement": {"on_the_sign": "they agree", "spread_eV": 0.26, "spread_as_percent_of_the_mean_size": 5}}, "explaining_quantities": {"about": "These are for the first supercell, and the charges that came out stable, except those whose energy is only an estimate. Each functional relaxes from the last one's structure, and stops once it's predicted to gain under 8 meV more (16 in r²SCAN, after its first step), so distances may be a few hundredths of an Å off its own minimum, or still the last one's. One k-point can split bonds that should be equal, by as much as 6% for a soft centre in a narrow gap, and so a splitting of that size doesn't show a real distortion. A guest's move off its site may be false too. Orbitals are Kohn–Sham ones at the supercell's one k-point, which misses the band edges, and count from that functional's own valence-band top with no correction for the cell's charge, so they aren't transition levels. The nearest atoms needn't all be bonded.", "host_band_edges_on_r²SCAN+rVV10's_structure_with_the_mean_potentials_aligned": {"r²SCAN+rVV10": {"valence_band_top_eV": 0.0, "conduction_band_bottom_eV": 2.4}, "HSE06": {"valence_band_top_eV": -0.29, "conduction_band_bottom_eV": 2.46}}, "host_static_permittivity_in_r²SCAN_principal_values": [7.9, 7.9, 7.9], "r²SCAN+rVV10": {"moments_and_shares": "within VASP's atomic spheres", "by_charge": {"+3": {"nearest_atoms_Å": {"Te": [2.12, 2.12, 2.13], "Mg": [3.24]}, "largest_move_of_a_host_atom_Å": 0.65, "the_cell's_moment_μB": 1, "moment_on_the_guest_μB": 0.44, "highest_filled_orbital": {"eV": 0.1, "percent_on_the_guest": 41}, "lowest_empty_orbital": {"eV": 1.35, "percent_on_the_guest": 22}}, "+2": {"no_atom_moved_in_this_functional": true, "nearest_atoms_Å": {"Te": [2.08, 2.08, 3.83], "Mg": [2.11]}, "largest_move_of_a_host_atom_Å": 1.25, "the_cell's_moment_μB": 0, "highest_filled_orbital": {"eV": -0.22, "percent_on_the_guest": 10}, "lowest_empty_orbital": {"eV": 0.72, "percent_on_the_guest": 51}}, "+1": {"no_atom_moved_in_this_functional": true, "nearest_atoms_Å": {"Mg": [2.05], "Te": [2.12, 2.12, 3.88]}, "largest_move_of_a_host_atom_Å": 1.13, "the_cell's_moment_μB": 1, "moment_on_the_guest_μB": 0.42, "highest_filled_orbital": {"eV": 0.44, "percent_on_the_guest": 44}, "lowest_empty_orbital": {"eV": 2.35, "percent_on_the_guest": 20}}, "0": {"no_atom_moved_in_this_functional": true, "nearest_atoms_Å": {"Te": [2.03, 3.87], "Mg": [2.12, 2.15]}, "largest_move_of_a_host_atom_Å": 0.87, "the_cell's_moment_μB": 2, "moment_on_the_guest_μB": 0.64, "highest_filled_orbital": {"eV": 0.62, "percent_on_the_guest": 45}, "lowest_empty_orbital": {"eV": 1.83, "percent_on_the_guest": 35}}, "-1": {"no_atom_moved_in_this_functional": true, "nearest_atoms_Å": {"Mg": [2.14, 2.16, 2.18], "Te": [2.16]}, "largest_move_of_a_host_atom_Å": 1.48, "the_cell's_moment_μB": 1, "moment_on_the_guest_μB": 0.38, "highest_filled_orbital": {"eV": 1.23, "percent_on_the_guest": 40}, "lowest_empty_orbital": {"eV": 2.47, "percent_on_the_guest": 44}}, "-2": {"nearest_atoms_Å": {"Mg": [2.1, 2.1], "Cd": [2.16], "Te": [2.23]}, "largest_move_of_a_host_atom_Å": 1.75, "the_cell's_moment_μB": 0, "highest_filled_orbital": {"eV": 1.37, "percent_on_the_guest": 34}, "lowest_empty_orbital": {"eV": 3.16, "percent_on_the_guest": 2}}}}, "HSE06": {"moments_and_shares": "Hirshfeld's and Voronoi's, in our DFT code", "by_charge": {"+3": {"nearest_atoms_Å": {"Te": [2.11, 2.11, 2.11], "Mg": [3.24]}, "largest_move_of_a_host_atom_Å": 0.67, "the_cell's_moment_μB": 1, "moment_on_the_guest_μB": 0.59, "highest_filled_orbital": {"eV": 0.08, "percent_on_the_guest": 33}, "lowest_empty_orbital": {"eV": 1.95, "percent_on_the_guest": 13}}, "+2": {"nearest_atoms_Å": {"Te": [2.08, 2.08, 3.83], "Mg": [2.11]}, "largest_move_of_a_host_atom_Å": 1.23, "the_cell's_moment_μB": 0, "highest_filled_orbital": {"eV": -0.24, "percent_on_the_guest": 8}, "lowest_empty_orbital": {"eV": 1.22, "percent_on_the_guest": 48}}, "+1": {"nearest_atoms_Å": {"Mg": [2.05], "Te": [2.12, 2.12, 3.88]}, "largest_move_of_a_host_atom_Å": 1.1, "the_cell's_moment_μB": 1, "moment_on_the_guest_μB": 0.66, "highest_filled_orbital": {"eV": 0.37, "percent_on_the_guest": 38}, "lowest_empty_orbital": {"eV": 2.79, "percent_on_the_guest": 55}}, "0": {"nearest_atoms_Å": {"Te": [2.03, 3.88], "Mg": [2.12, 2.15]}, "largest_move_of_a_host_atom_Å": 0.86, "the_cell's_moment_μB": 2, "moment_on_the_guest_μB": 1.04, "highest_filled_orbital": {"eV": 0.53, "percent_on_the_guest": 40}, "lowest_empty_orbital": {"eV": 2.32, "percent_on_the_guest": 31}}, "-1": {"nearest_atoms_Å": {"Mg": [2.14, 2.17, 2.18], "Te": [2.17]}, "largest_move_of_a_host_atom_Å": 1.48, "the_cell's_moment_μB": 1, "moment_on_the_guest_μB": 0.64, "highest_filled_orbital": {"eV": 1.09, "percent_on_the_guest": 34}, "lowest_empty_orbital": {"eV": 2.9, "percent_on_the_guest": 46}}, "-2": {"nearest_atoms_Å": {"Mg": [2.1, 2.1], "Cd": [2.16], "Te": [2.22]}, "largest_move_of_a_host_atom_Å": 1.77, "the_cell's_moment_μB": 0, "highest_filled_orbital": {"eV": 1.34, "percent_on_the_guest": 28}, "lowest_empty_orbital": {"eV": 3.62, "percent_on_the_guest": 2}}}}, "DD-RSH-CAM": {"moments_and_shares": "Hirshfeld's and Voronoi's, in our DFT code", "by_charge": {"+3": {"nearest_atoms_Å": {"Te": [2.11, 2.1, 2.11], "Mg": [3.24]}, "largest_move_of_a_host_atom_Å": 0.67, "the_cell's_moment_μB": 1, "moment_on_the_guest_μB": 0.63, "highest_filled_orbital": {"eV": -0.04, "percent_on_the_guest": 27}, "lowest_empty_orbital": {"eV": 2.41, "percent_on_the_guest": 12}}, "+1": {"nearest_atoms_Å": {"Mg": [2.05], "Te": [2.12, 2.12, 3.88]}, "largest_move_of_a_host_atom_Å": 1.1, "the_cell's_moment_μB": 1, "moment_on_the_guest_μB": 0.69, "highest_filled_orbital": {"eV": 0.25, "percent_on_the_guest": 32}, "lowest_empty_orbital": {"eV": 3.4, "percent_on_the_guest": 14}}, "0": {"nearest_atoms_Å": {"Te": [2.03, 3.86], "Mg": [2.12, 2.15]}, "largest_move_of_a_host_atom_Å": 0.85, "the_cell's_moment_μB": 2, "moment_on_the_guest_μB": 1.09, "highest_filled_orbital": {"eV": 0.41, "percent_on_the_guest": 27}, "lowest_empty_orbital": {"eV": 2.96, "percent_on_the_guest": 31}}, "-1": {"nearest_atoms_Å": {"Mg": [2.14, 2.16, 2.18], "Te": [2.16]}, "largest_move_of_a_host_atom_Å": 1.48, "the_cell's_moment_μB": 1, "moment_on_the_guest_μB": 0.66, "highest_filled_orbital": {"eV": 1.09, "percent_on_the_guest": 33}, "lowest_empty_orbital": {"eV": 3.6, "percent_on_the_guest": 42}}, "-2": {"nearest_atoms_Å": {"Mg": [2.1, 2.1], "Cd": [2.16], "Te": [2.22]}, "largest_move_of_a_host_atom_Å": 1.75, "the_cell's_moment_μB": 0, "highest_filled_orbital": {"eV": 1.36, "percent_on_the_guest": 27}, "lowest_empty_orbital": {"eV": 4.24, "percent_on_the_guest": 2}}}}}, "structure": {"host": {"relaxed_in": "r²SCAN+rVV10", "relaxed_by": "our DFT code", "cell": {"a": 6.458}, "sites": [["Mg", "3c", 0, 0.5, 0.5], ["Cd", "1a", 0, 0, 0], ["Te", "4e", 0.2529, 0.2529, 0.2529]], "starting_structure": "an ordered model of a disordered alloy, made by putting other elements into a structure from the Materials Project or the Crystallography Open Database and relaxing it with the learned potential PET-OMat"}, "defect_in_r²SCAN+rVV10": {"supercell_vectors_Å": [[6.458, -6.458, 6.458], [6.458, -6.458, -6.458], [6.458, 12.917, 0.0]], "the_16_nearest_atoms_from_the_guest_by_charge_Å": {"+3": [["Te", -1.63, 0.95, 0.97], ["Te", 0.98, -1.62, 0.96], ["Te", 0.96, 0.98, -1.62], ["Mg", -0.35, 3.2, -0.31], ["Mg", 3.2, -0.35, -0.35], ["Mg", -0.38, -0.4, 3.2], ["Te", -2.04, -2.07, -2.01], ["Mg", -0.49, -0.51, -3.66], ["Mg", -0.51, -3.7, -0.41], ["Mg", -3.71, -0.57, -0.4], ["Te", 1.27, 1.26, 4.56], ["Te", 1.32, 4.53, 1.33], ["Te", 4.56, 1.28, 1.32], ["Cd", 2.93, 2.88, 2.95], ["Cd", -3.26, 2.45, -3.11], ["Cd", 2.51, -3.27, -3.15]], "+2": [["Te", 0.93, -1.33, -1.31], ["Te", 0.96, 1.28, 1.33], ["Mg", -2.11, 0.01, 0.0], ["Te", -2.85, -1.76, 1.85], ["Te", -2.83, 1.86, -1.79], ["Mg", 2.58, -3.27, 0.17], ["Mg", 2.63, 0.08, -3.27], ["Mg", 2.63, 3.27, -0.1], ["Mg", 2.62, -0.17, 3.3], ["Cd", -0.86, 3.03, 3.08], ["Cd", -0.96, -3.06, -3.04], ["Cd", -0.68, 3.16, -3.15], ["Cd", -0.87, -3.25, 3.27], ["Te", 4.15, 1.55, -1.56], ["Te", 4.2, -1.63, 1.62], ["Te", 0.68, -4.76, 1.49]], "+1": [["Mg", -2.05, 0.01, 0.0], ["Te", 0.95, -1.34, -1.34], ["Te", 1.0, 1.3, 1.35], ["Te", -2.92, 1.82, -1.79], ["Te", -2.97, -1.75, 1.82], ["Mg", 2.49, 3.24, -0.09], ["Mg", 2.46, -3.27, 0.11], ["Mg", 2.48, -0.17, 3.29], ["Mg", 2.52, 0.03, -3.28], ["Cd", -0.84, 2.95, 3.01], ["Cd", -0.95, -2.98, -2.97], ["Cd", -0.78, 3.14, -3.16], ["Te", 4.06, 1.55, -1.59], ["Cd", -0.98, -3.21, 3.24], ["Te", 4.09, -1.66, 1.63], ["Te", 0.59, -4.77, 1.5]], "0": [["Te", 0.18, -2.02, -0.2], ["Mg", -1.45, 0.63, 1.4], ["Mg", 1.44, 0.67, -1.46], ["Te", 0.0, 2.14, 3.23], ["Te", 3.27, 2.15, -0.01], ["Te", -3.33, 2.09, -0.03], ["Te", -0.03, 2.1, -3.34], ["Mg", 1.86, -3.09, 1.76], ["Cd", -1.83, -3.17, -1.9], ["Mg", 1.61, 3.69, 1.59], ["Cd", -1.69, 3.68, -1.69], ["Te", -3.08, -1.14, 2.98], ["Te", 3.05, -1.04, -3.14], ["Te", 3.17, -1.1, 3.13], ["Te", -3.24, -1.19, -3.29], ["Mg", 1.56, 0.47, 4.79]], "-1": [["Mg", -1.61, -0.07, 1.41], ["Mg", 0.85, 1.82, 0.81], ["Te", -0.01, -2.16, -0.2], ["Mg", 1.51, -0.09, -1.57], ["Te", -0.17, 1.39, 3.35], ["Te", -0.1, 1.37, -3.41], ["Te", 3.41, 1.4, -0.14], ["Te", -3.47, 1.4, -0.12], ["Cd", -1.81, 2.99, -1.8], ["Mg", 1.58, -3.57, 1.61], ["Te", -0.07, 4.39, -0.06], ["Cd", -1.89, -3.59, -1.83], ["Te", 3.08, -1.76, 3.04], ["Te", -3.26, -1.81, 2.96], ["Te", 3.03, -1.76, -3.3], ["Mg", 1.51, -0.23, 4.79]], "-2": [["Mg", 1.17, -0.79, 1.56], ["Mg", -1.51, -0.87, -1.19], ["Cd", 0.82, 1.75, -0.95], ["Te", -1.56, 0.45, 1.53], ["Te", 3.05, -2.49, 0.39], ["Te", -0.3, -2.55, -3.06], ["Cd", 0.97, -3.88, -0.93], ["Te", 2.91, 0.75, -2.89], ["Te", -3.41, -2.65, 0.21], ["Te", -0.15, -2.6, 3.47], ["Mg", -2.41, 2.76, 2.47], ["Te", -3.37, 0.58, -2.85], ["Te", 2.86, 0.67, 3.42], ["Mg", 4.52, -0.78, -1.23], ["Te", -0.26, 3.84, -2.82], ["Te", 2.84, 3.83, 0.22]]}}}, "notes": {"on all the methods": ["Charges from +4 to −2 were calculated, in a supercell of 48 atoms whose images lie 11.2 Å apart. There, at one mean-value k-point, away from Γ, VASP relaxed 257 defect structures with PBEsol, and then, with r²SCAN+rVV10, the best at each charge that the defect held. A relaxation stops, often at its first step in the second functional, once it is predicted to gain under 4 meV more in the first or 8 meV in the second (16 after its first step), and that gain is counted. One that runs out of steps may have up to 50 meV left. The size correction (after Kumagai and Oba) uses a static permittivity of 7.9. Of the structures in PBEsol, 168 began from random places, at charges of +4, +3, +2, +1, 0, −1 and −2, and 18 of these came to no usable end. An earlier best structure at each such charge was also relaxed further in PBEsol, towards a tolerance of 0.2 meV. Where PBEsol left other forms near the best there, the lowest few were relaxed in r²SCAN+rVV10 too. Last, twelve in PBEsol began from the best structure of a nearby charge. That stage, with its finds carried to nearby charges, lowered the first supercell's own state by 0.09 eV at +3 and 0.25 eV at −1. Since the first supercell's size can decide between close structures, six more of them, at charges of +3, +1, 0 and −2, were relaxed in r²SCAN+rVV10 in a larger one too. So was one that came of relaxing a winner's structure at a nearby charge in the first supercell, at a charge of −1. For the charge −2 such a structure lies 0.15 eV (6% of HSE06's gap) below the earlier choice there, and about level with it in the first supercell. It takes that one's place in both cells. A structure that was replaced didn't go on to the hybrids, in which it could be the lower.", "Only its likeliest places and some random ones were calculated, so a lower one may have been missed.", "A guest that takes a host atom's site, and leaves that atom between the others, can count as this defect too, but the search often misses such forms. The values aren't compared with those of the two as separate defects, which may cost less.", "Only the nearest neighbours are listed, so longer bonds may be left out.", "Every value leaves out spin–orbit coupling, which in r²SCAN+rVV10 narrows the host's gap by 0.26 eV (11%).", "The host was relaxed with its symmetry kept. On a coarser k-mesh that both codes took, VASP's gap with the supercell's PAW files differs from our DFT code's in HSE06 by −0.081 eV (−3.0%), and in DD-RSH-CAM by −0.085 eV (−2.5%). The conduction-band bottom is set by our DFT code's gap, so depths below it from VASP's cells would change by as much against VASP's own.", "DD-RSH-CAM's share of exact exchange comes from the electronic permittivity in r²SCAN, and wasn't made self-consistent. Fitted to the screening in the random-phase approximation on r²SCAN's bands, its inverse range is 1.11 Å⁻¹.", "The search can still miss a lower structure. In 91 settled defects of a random sample, twelve further random starting structures at each charge that they held lowered the least energy at some Fermi level by over 0.1 eV in 11, in r²SCAN's first supercell. The median of those falls was 0.4 eV (17% of the gap), and the largest 1.9 eV. Counting unstable charges too, 27 of 424 states fell by over 0.1 eV. This record's search had one more round than was tested there, and how often that still misses a structure wasn't measured.", "At a charge of +3 and −1, the search's last stage replaced its earlier state, for a gain of under 0.5 eV. That earlier state could still be the lower in a larger supercell or a hybrid.", "To scale any error here, 0.1 eV is 3.6% of this crystal's gap in HSE06. The tests and other runs of ours that the methods' notes cite mostly used earlier builds of the programs."], "on r²SCAN+rVV10": ["Aligned by the mean electrostatic potential, HSE06's valence-band top lies 0.29 eV below r²SCAN+rVV10's, and its conduction-band bottom 0.06 eV above r²SCAN+rVV10's, whose gap is 2.40 eV with the supercell's settings. Unless it is said below, a deep level stays put while those edges move, so its depth changes by that edge's shift.", "With r²SCAN+rVV10, VASP also relaxed the states that are stable or nearly so in a larger supercell, of 96 atoms whose images lie 15.8 Å apart, and corrected them likewise. That changed their energies by +0.03 eV at +4, −0.07 eV at +3, −0.03 eV at +2, −0.02 eV at +1, 0.00 eV at 0, +0.01 eV at −1 and −0.13 eV at −2. The results include those changes, while the structures and the relaxation that follows a capture are the first cell's. Any other charge takes the change of the nearest one that was repeated, or of that one's earlier structure where the larger cell chose another. Counting from the valence-band top, and with the structures that the larger cell chose, the first cell alone gave (+2/+1) at 0.25 eV; (+1/0) at 0.77 eV; (0/−1) at 1.97 eV; (−1/−2) at 2.68 eV. A still larger cell might move (−1/−2) by up to as much again, either way.", "At a charge of +2, it has 2 Te at 2.08 Å and 1 Mg at 2.11 Å, and one Mg atom has moved 1.2 Å away from it. At a charge of +1, with one unpaired electron and 86% of the atoms' spin on one C, it has 1 Mg at 2.05 Å and 2 Te at 2.12 Å, and one Mg atom has moved 1.1 Å away from it. At a charge of +3, with one unpaired electron and 88% of the atoms' spin on one C, it has 3 Te at 2.12 Å. At a charge of 0, with two unpaired electrons and 62% of the atoms' spin on one C, it has 1 Te at 2.03 Å and 2 Mg at 2.12 to 2.15 Å, and one Te atom has moved 0.9 Å away from it. At a charge of −1, with one unpaired electron and 79% of the atoms' spin on one C, it has 3 Mg at 2.14 to 2.18 Å and 1 Te at 2.16 Å, and one Mg atom has moved 1.5 Å towards it.", "At a charge of +4 it or the atoms near it can rearrange, but the best such structure that was found misses being stable by 0.37 eV where it comes nearest: it has 4 Te at 2.21 Å.", "At a charge of +1 the defect can capture an electron from the conduction-band bottom, which frees 1.96 eV. The atoms then rearrange, by 20.9 amu^½ Å in mass-weighted distance, and give 1.86 eV to phonons, so the emission peaks at 0.10 eV. Of that relaxation, 0.08 eV is the correction for the cell's size, mostly for the ions' polarisation beyond it. The motion and its forces are only those within the cell. An atom moves by 1.5 Å or more, even to the nearest copy of the final structure. Any error in HSE06's gap passes into these energies. So this capture's relaxation probably includes a step from one well to another, which one pair of parabolas doesn't describe, and no phonon energy, Huang–Rhys factor, barrier or width is given. By these energies so much of what the capture frees goes to phonons that it would hardly give light, so its peak is only for information. In our tests of an earlier version of this method in GaN, emission peaks were 0.15 to 0.9 eV too low, or 4 to 26% of its gap.", "At a charge of +4 at least one starting structure didn't settle, or moved atoms too far out for this cell, and is left out. That near the valence-band top, and at so high a charge, (+3/+2) and (+2/+1) may not lie in the gap at all, given the error of the correction for the cell's size. That near the conduction-band bottom, and at so high a charge, (−1/−2) may not lie in the gap at all, given the error of the correction for the cell's size.", "The size correction reaches 3.0 eV in the first supercell, so the energy at a charge of +4 and +3 is less sure. The level (+3/+2) lies inside r²SCAN's own valence band, and would leave the gap if it moved with that edge to HSE06's. The level (+2/+1) lies inside r²SCAN's own valence band, and would leave the gap if it moved with that edge to HSE06's. The charge +2 is stable by only 0.12 eV, which is within this method's error, so it may not be stable at all. Its structure at a charge of −2 isn't described here, and may differ by bonds that are broken or made. HSE06 often makes so wide a gap too narrow, by a few tenths of an eV or, in the widest, by over 2 eV, so levels may lie further from one edge or both than is given, and one just inside the true gap may be missed. The edges' error also passes into the formation energies of charged states, and of those with a shallow or localised carrier.", "The chemical potentials rest on energies at 0 K in r²SCAN+rVV10, by our DFT code, of the elements, the host and any competing phases, each relaxed within its symmetry and searched for lower magnetic states in small cells. Those phases were picked from lists of known and predicted crystals by earlier calculations and learned potentials' estimates, so one may have been missed. Unmeasured cells that seem to be only the host with a little of the guest weren't counted."], "on HSE06": ["Our DFT code then relaxed the perfect cell and eight of the defect's structures in HSE06, on the same lattice but without dispersion forces. The perfect cell's atoms hardly moved. The valence-band top and the gap of 2.75 eV are HSE06's by our DFT code for the crystal's own cell, whose atoms were relaxed likewise, but on a k-mesh and with its symmetry kept. That hardly changed the gap.", "At each structure's end our DFT code searched for a lower electronic state, with the net spin free. The atoms were held in that search, so it can miss a state that is lower only once they have moved. For the states that count it found none more than 0.03 eV lower.", "With r²SCAN+rVV10, VASP also relaxed the states that are stable or nearly so in a larger supercell, of 96 atoms whose images lie 15.8 Å apart, and corrected them likewise. That changed their energies by +0.03 eV at +4, −0.07 eV at +3, −0.03 eV at +2, −0.02 eV at +1, 0.00 eV at 0, +0.01 eV at −1 and −0.13 eV at −2. HSE06 wasn't run in that cell, and its energies at those charges are given the same changes. A still larger cell might move a level by up to as much again, either way. Any other charge takes the change of the nearest one that was repeated, or of that one's earlier structure where the larger cell chose another.", "As the Fermi level rises through the gap, the defect's charge goes from +3 to +2, then +1, then 0, then −1, then −2. (+3/+2) lies 0.23 eV above the valence-band top and 2.52 eV below the conduction-band bottom. (+2/+1) lies 0.23 eV above the valence-band top and 2.52 eV below the conduction-band bottom. (+1/0) lies 0.93 eV above the valence-band top and 1.82 eV below the conduction-band bottom. (0/−1) lies 1.97 eV above the valence-band top and 0.78 eV below the conduction-band bottom. (−1/−2) lies 2.44 eV above the valence-band top and 0.31 eV below the conduction-band bottom.", "Counting from the valence-band top, the study from r²SCAN+rVV10's energies, in the same gap, has (+3/+2) at 0.03 eV; (+2/+1) at 0.26 eV; (+1/0) at 0.79 eV; (0/−1) at 1.98 eV; (−1/−2) at 2.54 eV.", "At a charge of +2, it has 2 Te at 2.08 Å and 1 Mg at 2.11 Å, and one Mg atom has moved 1.2 Å away from it. At a charge of +3, with one unpaired electron and 59% of the atoms' spin on one C, it has 3 Te at 2.11 Å. At a charge of +1, with one unpaired electron and 66% of the atoms' spin on one C, it has 1 Mg at 2.05 Å and 2 Te at 2.12 Å, and one Mg atom has moved 1.1 Å away from it. At a charge of 0, with two unpaired electrons and 76% of the atoms' spin on one C and one Te, it has 1 Te at 2.03 Å and 2 Mg at 2.12 to 2.15 Å, and one Te atom has moved 0.9 Å away from it. At a charge of −1, with one unpaired electron and 64% of the atoms' spin on one C, it has 3 Mg at 2.14 to 2.18 Å and 1 Te at 2.17 Å, and one Mg atom has moved 1.5 Å towards it.", "At a charge of +4 it can rearrange, but the best such structure that was found misses being stable by 0.19 eV where it comes nearest: it has 4 Te at 2.20 Å.", "The defect's own relaxation in HSE06 gained 0.01 eV at +4, 0.01 eV at +3, 0.02 eV at +2, 0.01 eV at +1, 0.01 eV at 0, 0.01 eV at −1 and 0.02 eV at −2.", "At a charge of +1 the defect can capture an electron from the conduction-band bottom, which frees 1.82 eV. The atoms then rearrange, by 20.6 amu^½ Å in mass-weighted distance, and give 1.78 eV to phonons, so the emission peaks at 0.05 eV. Of that relaxation, 0.08 eV is the correction for the cell's size, mostly for the ions' polarisation beyond it. The motion and its forces are only those within the cell. An atom moves by 1.5 Å or more, even to the nearest copy of the final structure. Any error in HSE06's gap passes into these energies. So this capture's relaxation probably includes a step from one well to another, which one pair of parabolas doesn't describe, and no phonon energy, Huang–Rhys factor, barrier or width is given. By these energies so much of what the capture frees goes to phonons that it would hardly give light, so its peak is only for information. This hybrid's light, as it's calculated here, wasn't checked against measurement.", "At a charge of +4 at least one starting structure didn't settle, or moved atoms too far out for this cell, and is left out. That near the valence-band top, and at so high a charge, (+3/+2) and (+2/+1) may not lie in the gap at all, given the error of the correction for the cell's size.", "The charge +2 is stable by only 0.01 eV, which is within this method's error, so it may not be stable at all. HSE06 often makes so wide a gap too narrow, by a few tenths of an eV or, in the widest, by over 2 eV, so levels may lie further from one edge or both than is given, and one just inside the true gap may be missed.", "The search can miss holes that are trapped on separate anions, and the hybrid was given a further start for them only where its notes say so, on one choice of atoms. So a state with several holes may lie lower than any here, by some tenths of an eV or more, which would move or add levels on the valence band's side."], "on DD-RSH-CAM": ["Our DFT code then relaxed the perfect cell and eight of the defect's structures in DD-RSH-CAM, on the same lattice but without dispersion forces. The perfect cell's atoms moved by up to 0.01 Å, which gained 0.00 eV, and the defect's structures were given the same moves beforehand. The valence-band top and the gap of 3.36 eV are DD-RSH-CAM's by our DFT code for the crystal's own cell, whose atoms were relaxed likewise, but on a k-mesh and with its symmetry kept. That narrowed the gap by 0.01 eV. DD-RSH-CAM's share of exact exchange falls from 100% at short range to 18% at long range, which is the inverse of the crystal's electronic permittivity, and is half way between at 0.4 Å.", "At each structure's end our DFT code searched for a lower electronic state, with the net spin free. The atoms were held in that search, so it can miss a state that is lower only once they have moved. For the states that count it found none more than 0.03 eV lower.", "With r²SCAN+rVV10, VASP also relaxed the states that are stable or nearly so in a larger supercell, of 96 atoms whose images lie 15.8 Å apart, and corrected them likewise. That changed their energies by +0.03 eV at +4, −0.07 eV at +3, −0.03 eV at +2, −0.02 eV at +1, 0.00 eV at 0, +0.01 eV at −1 and −0.13 eV at −2. DD-RSH-CAM wasn't run in that cell, and its energies at those charges are given the same changes. A still larger cell might move a level by up to as much again, either way. Any other charge takes the change of the nearest one that was repeated, or of that one's earlier structure where the larger cell chose another.", "As the Fermi level rises through the gap, the defect's charge goes from +3 to +1, then 0, then −1, then −2. (+3/+1) lies 0.47 eV above the valence-band top and 2.89 eV below the conduction-band bottom. It takes more than one electron at once, but there the charge +2 lies 0.04 eV higher, so near that a negative U isn't shown. (+1/0) lies 1.24 eV above the valence-band top and 2.12 eV below the conduction-band bottom. (0/−1) lies 2.32 eV above the valence-band top and 1.03 eV below the conduction-band bottom. (−1/−2) lies 2.92 eV above the valence-band top and 0.44 eV below the conduction-band bottom.", "Counting from the valence-band top, the study from r²SCAN+rVV10's energies, in HSE06's gap of 2.8 eV, has (+3/+2) at 0.03 eV; (+2/+1) at 0.26 eV; (+1/0) at 0.79 eV; (0/−1) at 1.98 eV; (−1/−2) at 2.54 eV. That puts (+3/+2) 2.72 eV, (+2/+1) 2.49 eV, (+1/0) 1.96 eV, (0/−1) 0.77 eV and (−1/−2) 0.21 eV below HSE06's conduction-band bottom.", "At a charge of +3, with one unpaired electron and 63% of the atoms' spin on one C, it has 3 Te at 2.11 Å. At a charge of +1, with one unpaired electron and 68% of the atoms' spin on one C, it has 1 Mg at 2.05 Å and 2 Te at 2.12 Å, and one Mg atom has moved 1.1 Å away from it. At a charge of 0, with two unpaired electrons and 78% of the atoms' spin on one C and one Te, it has 1 Te at 2.03 Å and 2 Mg at 2.12 to 2.15 Å, and one Te atom has moved 0.9 Å away from it. At a charge of −1, with one unpaired electron and 66% of the atoms' spin on one C, it has 3 Mg at 2.14 to 2.18 Å and 1 Te at 2.16 Å, and one Mg atom has moved 1.5 Å towards it. At a charge of −2, it has 2 Mg at 2.10 Å, 1 Cd at 2.16 Å and 1 Te at 2.22 Å, and one Te atom has moved 1.8 Å away from it.", "At a charge of +4 it can rearrange, but the best such structure that was found misses being stable by 0.01 eV where it comes nearest: it has 4 Te at 2.19 Å.", "The defect's own relaxation in DD-RSH-CAM gained 0.02 eV at +4, 0.01 eV at +3, 0.02 eV at +2, 0.01 eV at +1, 0.01 eV at 0, 0.01 eV at −1 and 0.02 eV at −2.", "At a charge of +1 the defect can capture an electron from the conduction-band bottom, which frees 2.12 eV. The atoms then rearrange, by 20.5 amu^½ Å in mass-weighted distance, and give 1.80 eV to phonons, so the emission peaks at 0.32 eV. Of that relaxation, 0.08 eV is the correction for the cell's size, mostly for the ions' polarisation beyond it. The motion and its forces are only those within the cell. An atom moves by 1.5 Å or more, even to the nearest copy of the final structure. Any error in DD-RSH-CAM's gap passes into these energies. So this capture's relaxation probably includes a step from one well to another, which one pair of parabolas doesn't describe, and no phonon energy, Huang–Rhys factor, barrier or width is given. By these energies so much of what the capture frees goes to phonons that it would hardly give light, so its peak is only for information. This hybrid's light, as it's calculated here, wasn't checked against measurement.", "At a charge of +4 at least one starting structure didn't settle, or moved atoms too far out for this cell, and is left out.", "The search can miss holes that are trapped on separate anions, and the hybrid was given a further start for them only where its notes say so, on one choice of atoms. So a state with several holes may lie lower than any here, by some tenths of an eV or more, which would move or add levels on the valence band's side."]}, "run_times": ["HSE06 single point, with a search for lower states, in our DFT code, 2 runs (48 to 49 atoms): 701 to 912 s each on 8 vCPUs (Intel Xeon).", "HSE06 relaxation, with a search for lower states, in our DFT code, 10 runs (48 to 49 atoms): 281 to 1,112 s each on 8 vCPUs (AMD EPYC, Intel Xeon).", "HSE06 band edges of the host in our DFT code, 2 runs (8 atoms): 9 to 14 s each on 16 vCPUs (AMD EPYC).", "HSE06 relaxation of the host's own cell in our DFT code (8 atoms): 12 s on 8 vCPUs (Intel Xeon).", "DD-RSH-CAM single point, with a search for lower states, in our DFT code, 2 runs (48 to 49 atoms): 725 to 855 s each on 8 vCPUs (Intel Xeon).", "DD-RSH-CAM relaxation, with a search for lower states, in our DFT code, 10 runs (48 to 49 atoms): 452 to 1,840 s each on 8 vCPUs (AMD EPYC, Intel Xeon).", "DD-RSH-CAM band edges of the host in our DFT code, 2 runs (8 atoms): 14 to 17 s each on 16 vCPUs (AMD EPYC).", "DD-RSH-CAM relaxation of the host's own cell in our DFT code (8 atoms): 51 s on 8 vCPUs (Intel Xeon).", "HSE06 single point of a reference in our DFT code (4 atoms): 16 s on 8 vCPUs (AMD EPYC).", "r²SCAN+rVV10 single point, with a search for lower states, in our DFT code, 7 runs (48 to 49 atoms): 68 to 165 s each on 8 vCPUs (Intel Xeon).", "r²SCAN+rVV10 single point of a reference in our DFT code (4 atoms): 4 s on 8 vCPUs (AMD EPYC).", "G₀W₀ of the host in our DFT code (8 atoms): 9 s on 16 vCPUs (AMD EPYC).", "G₀W₀ of a doped supercell in our DFT code, 2 runs (49 atoms): 116 to 192 s each on 16 vCPUs (AMD EPYC)."]}